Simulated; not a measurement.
{"formula": "Zr3Pd4", "space_group": "R-3", "property": "electric field gradients and quadrupole couplings", "method": {"name": "r²SCAN", "program": "our DFT code", "known_error": "In our tests on 74 crystals, 83 quadrupole couplings of various elements lay typically 10% from the measured ones, and within 25% four times in five, though small ones can be far off."}, "notes": ["The gradients are for atoms at rest. Vzz is the tensor's principal value of largest size. A coupling is the size of eQVzz/h, for the isotope's tabulated quadrupole moment Q (Stone, IAEA, INDC(NDS)-0833, 2021). A site's number counts its element's sites in the structure's order."], "caution": "Some of these results are doubtful; see the notes after them.", "structure": {"cell": {"a": 12.562, "c": 5.549}, "sites": [["Zr", "18f", 0.0426, 0.2164, 0.2236], ["Pd", "3a", 0, 0, 0], ["Pd", "3b", 0, 0, 0.5], ["Pd", "18f", 0.054, 0.2695, 0.7078]], "relaxed_in": "r²SCAN", "starting_structure": "a calculated one from the Materials Project"}, "values": {"sites": {"Zr": {"Vzz_1e21_V_per_m2": -2.44, "asymmetry": 0.22, "isotope": "91Zr", "quadrupole_coupling_size_MHz": 10.4, "highest_NQR_line_MHz": 3.08}, "Pd1": {"Vzz_1e21_V_per_m2": -9.83, "asymmetry": 0.0, "Vzz_axis": "along c (towards a neighbouring Pd)", "isotope": "105Pd", "quadrupole_coupling_size_MHz": 157, "highest_NQR_line_MHz": 47.1}, "Pd2": {"Vzz_1e21_V_per_m2": -8.84, "asymmetry": 0.0, "Vzz_axis": "along c (towards a neighbouring Pd)", "isotope": "105Pd", "quadrupole_coupling_size_MHz": 141, "highest_NQR_line_MHz": 42.3}, "Pd3": {"Vzz_1e21_V_per_m2": 9.74, "asymmetry": 0.36, "Vzz_axis": "towards a neighbouring Zr", "isotope": "105Pd", "quadrupole_coupling_size_MHz": 155, "highest_NQR_line_MHz": 45.5}}}, "ground_state": {"method": "r²SCAN", "program": "our DFT code", "energy_above_hull_meV_per_atom": 19, "magnetic_order": "none"}, "notes_on_the_results": {"notes": ["By Löwdin's projections, Pd1's d orbitals hold 9.25 electrons, and dxy + dx²−y² − (dxz + dyz)/2 − dz² is +0.01, with z along the axis of Vzz; Pd2's d orbitals hold 9.30 electrons, and dxy + dx²−y² − (dxz + dyz)/2 − dz² is +0.02, with z along the axis of Vzz; Pd3's d orbitals hold 9.20 electrons, and dxy + dx²−y² − (dxz + dyz)/2 − dz² is +0.01, with z along the axis of Vzz. These counts move charge from anions to cations, so they compare only between sites with like neighbours, and to about 0.03 electron. A positive imbalance makes Vzz more positive, but uneven p orbitals, which aren't counted, often outweigh it.", "The gradient at Pd1, Pd2 and Pd3 is what is left of large parts that cancel. In our repeats of gradients over 0.3 × 10²¹ V/m² that passed our other checks, our DFT code's and VASP's sizes differed by over a quarter at 3 of 36 sites of Pd and 12 of 55 of Pt.", "At Zr, a coarser mesh of k-points may change the gradient by up to a quarter, or by 0.04 × 10²¹ V/m² where it is small."]}, "run_times": {"this_property": ["Our DFT code, r²SCAN single point with electric field gradients, 2 runs (14 atoms): 12 s (432 k-points) and 21 s (864 k-points) on 16 vCPUs (AMD EPYC).", "Our DFT code, r²SCAN single point (14 atoms, 432 k-points): 17 s on 16 vCPUs (AMD EPYC).", "Together these used 13 vCPU-minutes."]}}